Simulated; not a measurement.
{"formula": "Hf2ON2", "space_group": "P1", "property": "electric field gradients and quadrupole couplings", "method": {"name": "r²SCAN", "program": "dft", "known_error": "In our tests on 74 crystals, 83 quadrupole couplings of various elements lay typically 10% from the measured ones, and within 25% four times in five, though small ones can be far off."}, "notes": ["The gradients are for atoms at rest. Vzz is the tensor's principal value of largest size. A coupling is the size of eQVzz/h, for the isotope's tabulated quadrupole moment Q (Stone, IAEA, INDC(NDS)-0833, 2021). A site's number counts its element's sites in the structure's order.", "Spin–orbit coupling is left out, which can move the gradients at and beside Hf. In our tests it moved some heavy elements' by next to nothing, and Bi's in Bi₂Se₃ by over half.", "The remaining notes are on the crystal's structure and ground state.", "The gap in r²SCAN is typically 20 to 30% too narrow, by our tests."], "caution": "Some of these results are doubtful; see the notes after them.", "values": {"sites": {"Hf1": {"Vzz_1e21_V_per_m2": -14.2, "asymmetry": 0.64, "isotope": "177Hf", "quadrupole_coupling_size_MHz": 1160, "highest_NQR_line_MHz": 238}, "Hf2": {"Vzz_1e21_V_per_m2": -11.5, "asymmetry": 0.16, "isotope": "177Hf", "quadrupole_coupling_size_MHz": 941, "highest_NQR_line_MHz": 201}, "Hf3": {"Vzz_1e21_V_per_m2": 32.5, "asymmetry": 0.65, "isotope": "177Hf", "quadrupole_coupling_size_MHz": 2646, "highest_NQR_line_MHz": 542}, "Hf4": {"Vzz_1e21_V_per_m2": -15.2, "asymmetry": 0.57, "isotope": "177Hf", "quadrupole_coupling_size_MHz": 1239, "highest_NQR_line_MHz": 256}, "Hf5": {"Vzz_1e21_V_per_m2": 31.6, "asymmetry": 0.39, "isotope": "177Hf", "quadrupole_coupling_size_MHz": 2576, "highest_NQR_line_MHz": 543}, "Hf6": {"Vzz_1e21_V_per_m2": 34.8, "asymmetry": 0.6, "isotope": "177Hf", "quadrupole_coupling_size_MHz": 2833, "highest_NQR_line_MHz": 584}, "Hf7": {"Vzz_1e21_V_per_m2": -24.2, "asymmetry": 0.77, "isotope": "177Hf", "quadrupole_coupling_size_MHz": 1972, "highest_NQR_line_MHz": 396}, "Hf8": {"Vzz_1e21_V_per_m2": 23.2, "asymmetry": 0.84, "isotope": "177Hf", "quadrupole_coupling_size_MHz": 1892, "highest_NQR_line_MHz": 375}, "Hf9": {"Vzz_1e21_V_per_m2": -12.9, "asymmetry": 0.3, "isotope": "177Hf", "quadrupole_coupling_size_MHz": 1050, "highest_NQR_line_MHz": 223}, "Hf10": {"Vzz_1e21_V_per_m2": -21.9, "asymmetry": 0.33, "isotope": "177Hf", "quadrupole_coupling_size_MHz": 1788, "highest_NQR_line_MHz": 379}, "Hf11": {"Vzz_1e21_V_per_m2": -18.2, "asymmetry": 0.64, "isotope": "177Hf", "quadrupole_coupling_size_MHz": 1482, "highest_NQR_line_MHz": 304}, "Hf12": {"Vzz_1e21_V_per_m2": -25.6, "asymmetry": 0.46, "isotope": "177Hf", "quadrupole_coupling_size_MHz": 2084, "highest_NQR_line_MHz": 437}, "Hf13": {"Vzz_1e21_V_per_m2": 29.9, "asymmetry": 0.33, "isotope": "177Hf", "quadrupole_coupling_size_MHz": 2433, "highest_NQR_line_MHz": 516}, "Hf14": {"Vzz_1e21_V_per_m2": 31.9, "asymmetry": 0.34, "isotope": "177Hf", "quadrupole_coupling_size_MHz": 2602, "highest_NQR_line_MHz": 551}, "Hf15": {"Vzz_1e21_V_per_m2": -22.4, "asymmetry": 0.19, "isotope": "177Hf", "quadrupole_coupling_size_MHz": 1829, "highest_NQR_line_MHz": 391}, "Hf16": {"Vzz_1e21_V_per_m2": -31.2, "asymmetry": 0.74, "isotope": "177Hf", "quadrupole_coupling_size_MHz": 2541, "highest_NQR_line_MHz": 512}, "O1": {"Vzz_1e21_V_per_m2": -2.06, "asymmetry": 0.79, "isotope": "17O", "quadrupole_coupling_size_MHz": 1.28, "highest_NQR_line_MHz": 0.35}, "O2": {"Vzz_1e21_V_per_m2": 2.26, "asymmetry": 0.91, "isotope": "17O", "quadrupole_coupling_size_MHz": 1.4, "highest_NQR_line_MHz": 0.375}, "O3": {"Vzz_1e21_V_per_m2": 2.12, "asymmetry": 0.95, "isotope": "17O", "quadrupole_coupling_size_MHz": 1.32, "highest_NQR_line_MHz": 0.351}, "O4": {"Vzz_1e21_V_per_m2": 1.5, "asymmetry": 0.87, "isotope": "17O", "quadrupole_coupling_size_MHz": 0.929, "highest_NQR_line_MHz": 0.251}, "O5": {"Vzz_1e21_V_per_m2": 1.73, "asymmetry": 0.95, "isotope": "17O", "quadrupole_coupling_size_MHz": 1.07, "highest_NQR_line_MHz": 0.285}, "O6": {"Vzz_1e21_V_per_m2": 2.02, "asymmetry": 0.7, "isotope": "17O", "quadrupole_coupling_size_MHz": 1.25, "highest_NQR_line_MHz": 0.348}, "O7": {"Vzz_1e21_V_per_m2": -2.01, "asymmetry": 0.98, "isotope": "17O", "quadrupole_coupling_size_MHz": 1.24, "highest_NQR_line_MHz": 0.33}, "O8": {"Vzz_1e21_V_per_m2": 1.93, "asymmetry": 0.77, "isotope": "17O", "quadrupole_coupling_size_MHz": 1.2, "highest_NQR_line_MHz": 0.329}, "N1": {"Vzz_1e21_V_per_m2": 1.26, "asymmetry": 0.35, "Vzz_axis": "at 73° to its shortest bond (to Hf)", "isotope": "14N", "quadrupole_coupling_size_MHz": 0.624, "highest_NQR_line_MHz": 0.522}, "N2": {"Vzz_1e21_V_per_m2": 1.79, "asymmetry": 0.66, "Vzz_axis": "at 74° to its shortest bond (to Hf)", "isotope": "14N", "quadrupole_coupling_size_MHz": 0.885, "highest_NQR_line_MHz": 0.81}, "N3": {"Vzz_1e21_V_per_m2": -1.21, "asymmetry": 0.43, "Vzz_axis": "at 57° to its shortest bond (to Hf)", "isotope": "14N", "quadrupole_coupling_size_MHz": 0.596, "highest_NQR_line_MHz": 0.511}, "N4": {"Vzz_1e21_V_per_m2": 1.05, "asymmetry": 0.82, "Vzz_axis": "at 53° to its shortest bond (to Hf)", "isotope": "14N", "quadrupole_coupling_size_MHz": 0.519, "highest_NQR_line_MHz": 0.496}, "N5": {"Vzz_1e21_V_per_m2": 1.51, "asymmetry": 0.21, "Vzz_axis": "at 67° to its shortest bond (to Hf)", "isotope": "14N", "quadrupole_coupling_size_MHz": 0.745, "highest_NQR_line_MHz": 0.597}, "N6": {"Vzz_1e21_V_per_m2": 1.32, "asymmetry": 0.47, "Vzz_axis": "at 77° to its shortest bond (to Hf)", "isotope": "14N", "quadrupole_coupling_size_MHz": 0.653, "highest_NQR_line_MHz": 0.566}, "N7": {"Vzz_1e21_V_per_m2": 1.68, "asymmetry": 0.35, "Vzz_axis": "at 63° to its shortest bond (to Hf)", "isotope": "14N", "quadrupole_coupling_size_MHz": 0.829, "highest_NQR_line_MHz": 0.694}, "N8": {"Vzz_1e21_V_per_m2": 1.2, "asymmetry": 0.61, "Vzz_axis": "at 80° to its shortest bond (to Hf)", "isotope": "14N", "quadrupole_coupling_size_MHz": 0.595, "highest_NQR_line_MHz": 0.537}, "N9": {"Vzz_1e21_V_per_m2": 1.43, "asymmetry": 0.48, "Vzz_axis": "at 85° to its shortest bond (to Hf)", "isotope": "14N", "quadrupole_coupling_size_MHz": 0.707, "highest_NQR_line_MHz": 0.616}, "N10": {"Vzz_1e21_V_per_m2": 1.65, "asymmetry": 0.31, "Vzz_axis": "at 81° to its shortest bond (to Hf)", "isotope": "14N", "quadrupole_coupling_size_MHz": 0.816, "highest_NQR_line_MHz": 0.676}, "N11": {"Vzz_1e21_V_per_m2": 1.59, "asymmetry": 0.26, "Vzz_axis": "at 36° to its shortest bond (to Hf)", "isotope": "14N", "quadrupole_coupling_size_MHz": 0.786, "highest_NQR_line_MHz": 0.64}, "N12": {"Vzz_1e21_V_per_m2": -1.34, "asymmetry": 0.77, "Vzz_axis": "at 29° to its shortest bond (to Hf)", "isotope": "14N", "quadrupole_coupling_size_MHz": 0.664, "highest_NQR_line_MHz": 0.626}, "N13": {"Vzz_1e21_V_per_m2": 1.34, "asymmetry": 0.9, "Vzz_axis": "at 44° to its shortest bond (to Hf)", "isotope": "14N", "quadrupole_coupling_size_MHz": 0.66, "highest_NQR_line_MHz": 0.644}, "N14": {"Vzz_1e21_V_per_m2": -1.01, "asymmetry": 0.73, "Vzz_axis": "at 51° to its shortest bond (to Hf)", "isotope": "14N", "quadrupole_coupling_size_MHz": 0.501, "highest_NQR_line_MHz": 0.467}, "N15": {"Vzz_1e21_V_per_m2": 1.69, "asymmetry": 0.57, "Vzz_axis": "at 73° to its shortest bond (to Hf)", "isotope": "14N", "quadrupole_coupling_size_MHz": 0.836, "highest_NQR_line_MHz": 0.746}, "N16": {"Vzz_1e21_V_per_m2": 1.42, "asymmetry": 0.32, "Vzz_axis": "at 74° to its shortest bond (to Hf)", "isotope": "14N", "quadrupole_coupling_size_MHz": 0.699, "highest_NQR_line_MHz": 0.58}}}, "structure": {"cell": {"a": 8.696, "b": 8.695, "c": 8.701, "alpha": 109.56, "beta": 109.46, "gamma": 109.19}, "sites": [["Hf", "1a", 0, 0, 0], ["Hf", "1a", 0.0008, 0.4914, 0.4952], ["Hf", "1a", 0.0352, 0.7178, 0.2489], ["Hf", "1a", 0.2148, 0.1774, 0.4605], ["Hf", "1a", 0.245, 0.4578, 0.2204], ["Hf", "1a", 0.2533, 0.9574, 0.7152], ["Hf", "1a", 0.2864, 0.7607, 0.9667], ["Hf", "1a", 0.4645, 0.2104, 0.1856], ["Hf", "1a", 0.5008, 0.9369, 0.4367], ["Hf", "1a", 0.5074, 0.4354, 0.9271], ["Hf", "1a", 0.5362, 0.7186, 0.7429], ["Hf", "1a", 0.7152, 0.6783, 0.473], ["Hf", "1a", 0.74, 0.4653, 0.7131], ["Hf", "1a", 0.7601, 0.9779, 0.215], ["Hf", "1a", 0.7947, 0.2529, 0.9665], ["Hf", "1a", 0.9599, 0.2149, 0.6832], ["O", "1a", 0.0276, 0.5007, 0.771], ["O", "1a", 0.2183, 0.2021, 0.7306], ["O", "1a", 0.2302, 0.6878, 0.1609], ["O", "1a", 0.4872, 0.4762, 0.1755], ["O", "1a", 0.5146, 0.6919, 0.9967], ["O", "1a", 0.5175, 0.1945, 0.9502], ["O", "1a", 0.7722, 0.9303, 0.4576], ["O", "1a", 0.9795, 0.7493, 0.4805], ["N", "1a", 0.0168, 0.4604, 0.2546], ["N", "1a", 0.029, 0.2323, 0.9449], ["N", "1a", 0.2064, 0.9539, 0.9406], ["N", "1a", 0.269, 0.2428, 0.2661], ["N", "1a", 0.282, 0.7242, 0.7058], ["N", "1a", 0.2946, 0.9729, 0.4887], ["N", "1a", 0.4765, 0.4342, 0.6744], ["N", "1a", 0.4808, 0.7059, 0.4833], ["N", "1a", 0.5206, 0.0052, 0.2272], ["N", "1a", 0.7093, 0.1929, 0.6785], ["N", "1a", 0.7215, 0.4238, 0.4407], ["N", "1a", 0.7319, 0.0024, 0.9775], ["N", "1a", 0.7804, 0.51, 0.989], ["N", "1a", 0.7987, 0.7389, 0.7478], ["N", "1a", 0.9749, 0.919, 0.2021], ["N", "1a", 0.9899, 0.238, 0.4498]], "relaxed_in": "r²SCAN", "starting_structure": "a calculated one from the Materials Project"}, "ground_state": {"method": "r²SCAN", "program": "dft", "energy_above_hull_meV_per_atom": 5, "magnetic_order": "none"}, "notes_on_the_results": {"notes": ["By Löwdin's projections, N15's p orbital along the axis of Vzz holds 1.41 electrons, and the two across it 1.45 each on average; N2's p orbital along the axis of Vzz holds 1.41 electrons, and the two across it 1.45 each on average; N7's p orbital along the axis of Vzz holds 1.41 electrons, and the two across it 1.45 each on average. These counts move charge from anions to cations, so they compare only between sites with like neighbours, and to about 0.03 electron. In our tests an imbalance of under 0.2 electron followed the gradient poorly.", "Where the asymmetry is near 1, Vzz's sign and axis say little.", "The remaining notes are on the crystal's structure and ground state.", "The crystal lies 5 meV per atom above another structure of this formula, one from the Materials Project in space group P1 too but with its atoms arranged differently."]}, "run_times": {"this_property": ["r²SCAN single point with electric field gradients (40 atoms, 96 k-points): 90 s on 16 vCPUs (AMD EPYC).", "r²SCAN single point (40 atoms, 96 k-points): 98 s on 16 vCPUs (AMD EPYC).", "Together these used 50 vCPU-minutes."]}}